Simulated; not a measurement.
{"material": "YAu on O-terminated diamond(001)", "family": "contacts to diamond", "design": {"semiconductor": "diamond", "face": "(001)", "contact": "YAu", "termination": "O"}, "name": "YAu on O-terminated diamond(001)", "semiconductor": "diamond", "semiconductor_face": "(001)", "contact": "YAu", "contact_structure": "relaxed from COD 1510318", "contact_space_group": "Pm-3m", "spin": "none, so any magnetic order is left out", "terminating_element": "O", "segregated_element": null, "method": "Periodic cells of alternating semiconductor and contact, each with two interfaces and its own orientation of the contact, which takes the strain. The learned potential PET-MAD chose each cell's endings and arrangement. Our DFT code then relaxed all but the semiconductor's middle in r²SCAN (PAW, 480 eV). A barrier joins r²SCAN's Fermi level to the bulk's HSE06 band edges through the electrostatic potential in that middle, with spin–orbit coupling in the valence edge. It and the interface energy are means of the cell's two interfaces. The interface energy is against the bulk semiconductor and the strained contact, whose strain energy is the learned potential's, at the chemical potentials given, which are in the middle of any range that is left free, and against the pure element for any added atoms. That with no reservoir has each cell at the potentials that favour it least, of those that the two crystals allow. A relaxation has settled once its forces are under 0.12 eV/Å and the next step promises under 0.03 eV, or once they are under 0.35 eV/Å and two steps have gained under 0.03 eV.", "check_against_measurements": {"summary": "This method failed its comparison with measurements on such contacts. Against published hole barriers of 38 contacts on bare or terminated diamond, it was 0.62 eV off (root mean square), and 0.31 eV too high on average. The difference between two contacts or terminations was 0.66 eV off, which ties with the 0.67 eV of predicting none. Compounds and interface energies are unchecked. That comparison came before terminated faces were made to keep their order, and a rerun of most of those cases was no better. The calculated gap is 5.30 eV, against a measured 5.47 (as quoted by Baumann and Nemanich, Journal of Applied Physics 83, 2072, 1998). So these values are this method's, and aren't known to be a real contact's.", "properties": {}}, "notes": ["with one cell, the barrier is that of the arrangement found, and another search could give a different one", "the interface energy includes the added atoms' binding, against their own gas or crystal, so it can be negative", "every interface is clean and at 0 K; the search lets the outer 3 to 4 Å of each crystal mix, which for a reactive metal can take up most or all of the contact, as that may be only 11 Å thick", "the search is short and can miss the lowest arrangement, and the barriers have no image lowering or band bending", "the k-mesh is shifted to leave out the zone's centre, so states at a band's very edge aren't sampled; a negative barrier means that the Fermi level lies in the band, and its size is rough", "VASP supplied the band edges' small steps from the k-mesh to the true extrema, and the spin–orbit shift", "each face has one terminating atom for each of its outer atoms, and the search favoured arrangements that keep that layer on it under the contact"], "electron_barrier_eV": 4.47, "hole_barrier_eV": 0.82, "hse06_band_gap_eV": 5.3, "interface_energy_J_per_m2": -6.96, "interface_energy_with_no_reservoir_J_per_m2": -6.37, "values_are": "means over the cells", "cells_without_a_result": 0, "barrier_standard_error_eV": 0.52, "barrier_standard_error_is": "from the 0.52 eV by which such a contact's cells usually scatter", "chemical_potentials_against_the_elements_eV": {"C": 0.0, "Y": -0.94, "Au": -0.94}, "cells": [{"contact_face": "(100)", "contact_strains_percent": [-0.7, -0.7], "area_angstrom2": 25.4, "formula": "C88Au8O8Y10", "electron_barrier_eV": 4.47, "hole_barrier_eV": 0.82, "interface_energy_J_per_m2": -6.96, "k_mesh": [6, 6, 1], "largest_force_eV_per_angstrom": 0.204, "relaxation_settled": true, "thickest_mixed_layer_angstrom": 0.0, "contact_atoms": 18, "contact_atoms_over_3.6_angstrom_from_the_semiconductors": 14, "structure_from_the_learned_potential": {"lattice_angstrom": [[5.035, 0.0, 0.0], [0.0, 5.035, 0.0], [0.025, 1.258, 38.439]], "species": ["Au", "Au", "Y", "Y", "O", "O", "O", "O", "C", "C", "C", "C", "C", "C", "C", "C", "C", "C", "C", "C", "C", "C", "C", "C", "C", "C", "C", "C", "C", "C", "C", "C", "C", "C", "C", "C", "C", "C", "C", "C", "C", "C", "C", "C", "C", "C", "C", "C", "C", "C", "C", "C", "C", "C", "C", "C", "C", "C", "C", "C", "C", "C", "C", "C", "C", "C", "C", "C", "C", "C", "C", "C", "C", "C", "C", "C", "C", "C", "C", "C", "C", "C", "C", "C", "C", "C", "C", "C", "C", "C", "C", "C", "C", "C", "C", "C", "O", "O", "O", "O", "Y", "Y", "Au", "Au", "Y", "Y", "Au", "Au", "Y", "Y", "Au", "Au", "Y", "Y"], "cartesian_positions_angstrom": [[2.509, 2.518, -13.513], [5.029, 0.002, -13.484], [2.516, -0.005, -11.456], [5.034, 2.512, -11.313], [1.279, 1.239, -10.142], [1.281, 3.782, -10.146], [3.738, 3.772, -10.143], [3.75, 1.242, -10.144], [3.335, 3.773, -8.838], [1.683, 3.778, -8.842], [1.692, 1.259, -8.838], [3.346, 1.262, -8.842], [1.337, 2.521, -8.028], [3.691, 2.515, -8.022], [1.339, -0.002, -8.016], [3.692, 5.035, -8.02], [5.033, 5.035, -7.199], [5.032, 2.517, -7.203], [2.51, 2.519, -7.05], [2.519, 5.033, -7.042], [5.035, 1.262, -6.276], [5.033, 3.775, -6.278], [2.513, 3.772, -6.185], [2.514, 1.26, -6.188], [1.245, 1.26, -5.338], [3.785, 1.258, -5.34], [1.243, 3.779, -5.338], [3.787, 3.781, -5.338], [3.789, 2.518, -4.452], [1.246, 2.52, -4.45], [3.787, 5.038, -4.447], [1.25, 5.036, -4.449], [2.518, 2.518, -3.561], [2.518, 0.0, -3.561], [0.0, 2.518, -3.561], [0.0, 0.0, -3.561], [2.518, 3.777, -2.67], [2.518, 1.259, -2.67], [0.0, 3.777, -2.67], [0.0, 1.259, -2.67], [3.777, 1.259, -1.78], [3.777, 3.777, -1.78], [1.259, 1.259, -1.78], [1.259, 3.777, -1.78], [3.777, 2.518, -0.89], [3.777, 5.036, -0.89], [1.259, 2.518, -0.89], [1.259, 5.036, -0.89], [0.0, 0.0, 0.0], [0.0, 2.518, 0.0], [2.518, 0.0, 0.0], [2.518, 2.518, 0.0], [0.0, 1.259, 0.89], [0.0, 3.777, 0.89], [2.518, 1.259, 0.89], [2.518, 3.777, 0.89], [1.259, 3.777, 1.78], [1.259, 1.259, 1.78], [3.777, 3.777, 1.78], [3.777, 1.259, 1.78], [1.259, 0.0, 2.67], [1.259, 2.518, 2.67], [3.777, 0.0, 2.67], [3.777, 2.518, 2.67], [2.518, 2.518, 3.561], [2.518, 0.0, 3.561], [5.036, 2.518, 3.561], [5.036, 0.0, 3.561], [0.005, 1.256, 4.442], [5.044, 3.779, 4.437], [2.523, 1.262, 4.452], [2.514, 3.774, 4.451], [3.794, 1.26, 5.337], [1.244, 3.779, 5.338], [1.25, 1.259, 5.339], [3.795, 3.779, 5.327], [3.793, 2.522, 6.222], [1.254, -0.001, 6.227], [3.799, -0.0, 6.226], [1.256, 2.521, 6.224], [2.524, 2.517, 7.069], [2.526, 5.037, 7.074], [0.008, 0.007, 7.167], [0.006, 2.524, 7.156], [2.529, 1.261, 7.924], [2.533, 3.775, 7.924], [0.015, 3.779, 8.086], [0.01, 1.268, 8.088], [1.356, 1.26, 8.902], [1.357, 3.775, 8.904], [3.701, 1.261, 8.9], [3.705, 3.774, 8.905], [1.703, 5.032, 9.724], [3.358, 5.035, 9.721], [1.706, 2.52, 9.726], [3.36, 2.518, 9.727], [1.298, 0.003, 11.029], [3.762, 2.505, 11.031], [3.761, 0.006, 11.027], [1.295, 2.508, 11.029], [0.012, 3.776, 12.201], [2.529, 1.258, 12.34], [0.009, 1.263, 14.373], [2.527, 3.78, 14.401], [0.013, 3.777, 16.003], [2.53, 1.259, 16.039], [2.53, 3.779, 17.837], [0.012, 1.262, 17.823], [0.014, 3.776, 19.661], [2.532, 1.258, 19.662], [2.532, 3.778, 21.489], [0.015, 1.261, 21.507], [0.017, 3.775, 23.32], [2.536, 1.257, 23.284]]}, "structure_relaxed_in_r2scan": {"lattice_angstrom": [[5.035, 0.0, 0.0], [0.0, 5.035, 0.0], [0.016, 1.259, 38.379]], "species": ["Au", "Au", "Y", "Y", "O", "O", "O", "O", "C", "C", "C", "C", "C", "C", "C", "C", "C", "C", "C", "C", "C", "C", "C", "C", "C", "C", "C", "C", "C", "C", "C", "C", "C", "C", "C", "C", "C", "C", "C", "C", "C", "C", "C", "C", "C", "C", "C", "C", "C", "C", "C", "C", "C", "C", "C", "C", "C", "C", "C", "C", "C", "C", "C", "C", "C", "C", "C", "C", "C", "C", "C", "C", "C", "C", "C", "C", "C", "C", "C", "C", "C", "C", "C", "C", "C", "C", "C", "C", "C", "C", "C", "C", "C", "C", "C", "C", "O", "O", "O", "O", "Y", "Y", "Au", "Au", "Y", "Y", "Au", "Au", "Y", "Y", "Au", "Au", "Y", "Y"], "cartesian_positions_angstrom": [[2.517, 2.518, -13.543], [5.035, 0.001, -13.523], [2.519, 0.0, -11.445], [5.037, 2.518, -11.283], [1.289, 1.252, -10.153], [1.29, 3.782, -10.152], [3.748, 3.782, -10.153], [3.748, 1.253, -10.152], [3.343, 3.774, -8.839], [1.696, 3.777, -8.838], [1.694, 1.26, -8.84], [3.341, 1.261, -8.838], [1.337, 2.517, -8.022], [3.699, 2.518, -8.019], [1.338, 0.002, -8.015], [3.7, 5.035, -8.019], [5.036, 5.034, -7.209], [5.037, 2.52, -7.207], [2.516, 2.517, -7.04], [2.521, 5.038, -7.036], [5.037, 1.258, -6.286], [5.033, 3.778, -6.281], [2.517, 3.776, -6.184], [2.518, 1.262, -6.181], [1.245, 1.26, -5.341], [3.792, 1.259, -5.342], [1.246, 3.776, -5.34], [3.787, 3.776, -5.339], [3.788, 2.517, -4.452], [1.247, 2.517, -4.452], [3.791, 5.036, -4.452], [1.245, 5.036, -4.453], [2.518, 2.518, -3.561], [2.518, 0.0, -3.561], [0.0, 2.518, -3.561], [0.0, 0.0, -3.561], [2.518, 3.777, -2.67], [2.518, 1.259, -2.67], [0.0, 3.777, -2.67], [0.0, 1.259, -2.67], [3.777, 1.259, -1.78], [3.777, 3.777, -1.78], [1.259, 1.259, -1.78], [1.259, 3.777, -1.78], [3.777, 2.518, -0.89], [3.777, 5.036, -0.89], [1.259, 2.518, -0.89], [1.259, 5.036, -0.89], [0.0, 0.0, 0.0], [0.0, 2.518, 0.0], [2.518, 0.0, 0.0], [2.518, 2.518, 0.0], [0.0, 1.259, 0.89], [0.0, 3.777, 0.89], [2.518, 1.259, 0.89], [2.518, 3.777, 0.89], [1.259, 3.777, 1.78], [1.259, 1.259, 1.78], [3.777, 3.777, 1.78], [3.777, 1.259, 1.78], [1.259, 0.0, 2.67], [1.259, 2.518, 2.67], [3.777, 0.0, 2.67], [3.777, 2.518, 2.67], [2.518, 2.518, 3.561], [2.518, 0.0, 3.561], [5.036, 2.518, 3.561], [5.036, 0.0, 3.561], [0.002, 1.26, 4.448], [5.032, 3.776, 4.448], [2.515, 1.258, 4.458], [2.516, 3.777, 4.458], [3.79, 1.258, 5.342], [1.243, 3.778, 5.344], [1.245, 1.259, 5.346], [3.788, 3.778, 5.342], [3.789, 2.519, 6.23], [1.247, 0.001, 6.234], [3.789, -0.0, 6.231], [1.247, 2.518, 6.233], [2.519, 2.519, 7.079], [2.519, 5.036, 7.078], [-0.001, 0.0, 7.174], [-0.001, 2.516, 7.174], [2.518, 1.259, 7.935], [2.516, 3.778, 7.936], [0.0, 3.775, 8.097], [0.003, 1.258, 8.099], [1.336, 1.258, 8.914], [1.334, 3.778, 8.916], [3.704, 1.259, 8.911], [3.7, 3.778, 8.911], [1.699, 5.034, 9.734], [3.345, 5.034, 9.732], [1.697, 2.52, 9.733], [3.345, 2.52, 9.731], [1.291, 0.008, 11.046], [3.752, 2.51, 11.044], [3.753, 0.009, 11.045], [1.291, 2.511, 11.046], [0.003, 3.777, 12.176], [2.522, 1.26, 12.339], [0.009, 1.26, 14.418], [2.529, 3.778, 14.438], [0.012, 3.778, 16.002], [2.529, 1.26, 16.043], [2.531, 3.778, 17.856], [0.012, 1.26, 17.824], [0.014, 3.778, 19.638], [2.532, 1.26, 19.638], [2.532, 3.777, 21.42], [0.015, 1.26, 21.452], [0.015, 3.778, 23.272], [2.534, 1.26, 23.232]]}}], "notes_on_the_results": {"notes": ["the search could add or remove atoms at the chemical potentials given, as if from a reservoir, and the interface energy includes what that gained; had the two crystals been their only source, with pure elements left over, the same cells would give −6.37 J/m², or less if those elements reacted in turn"]}, "run_times": ["structure search with the learned potential PET-MAD (114 atoms): 898 s on 16 vCPUs (AMD EPYC).", "r²SCAN relaxation in our DFT code (114 atoms): 215 s on 16 vCPUs (AMD EPYC).", "r²SCAN single point in our DFT code (114 atoms): 150 s on 16 vCPUs (AMD EPYC)."]}